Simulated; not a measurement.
{"fragment": "CCHCHCC", "formula": "C5H2", "face": "Ru(0001)", "about": "Part of a network of reactions for the thermal atomic layer deposition of Ru on itself. The slab was cut from the crystal at rev-vdW-DF2's lattice (a = 2.711, c = 4.276 Å), and is 6.4 Å thick, with its lowest 50% of atoms held. In rev-vdW-DF2's tests of this slab with Cl, CO and an adatom, a finer k-mesh than the energies' moved an energy of adsorption by up to 0.01 eV (0.5%), a wider cell (where the site was the same) by 0.01 eV (0.6%), and more held layers by 0.07 eV (3.3%), where the percentages are of those energies' mean size.", "method": "Plane-wave PAW DFT. rev-vdW-DF2 made the structures and vibrations, from starts that learned potentials proposed, and r²SCAN+rVV10, optB88-vdW and RPBE are single points on those structures. optB88-vdW is close kin to rev-vdW-DF2, so their agreement shows little, and RPBE has no dispersion, so it binds large fragments too weakly. A star marks what is adsorbed. Each fragment is alone in its cell on a clean face, where a film that grows is crowded and rough. Energies are electronic, with no zero-point energy unless they say so. The slab is Ru64, with its lowest 32 atoms held, in a cell of 1.02 nm² by 22.5 Å, with a dipole correction. Its k-mesh is 2×2 shifted for structures and 3×3 shifted for energies, which are extrapolated from a Gaussian smearing of 0.2 eV. Each energy had a search for lower electronic states. rev-vdW-DF2's also tested for a magnet, and the other methods have spin only where it found one. Free molecules and solids were relaxed in rev-vdW-DF2 too, in cells and meshes of their own, and each method has one cutoff for them and the slab. Atoms count as bonded within 1.22 times the sum of their covalent radii plus 0.1 Å, and hollows of different stacking aren't told apart. Wavenumbers are with the slab held still, so by the reduced mass the stretch of a bond to one of its atoms is too low, by up to about half where that atom is much the lighter.", "search": "The learned potential PET-MAD relaxed 112 starts, which were made by docking it at random sites. It then tried 96 changes to the lowest. Another learned potential relaxed 144 more starts. DFT relaxed 5 of the proposed structures.", "known_errors": ["Against 9 binding energies of H, O and small molecules on Ru, Rh and Ir, derived from measurements, the mean absolute error was 0.33 eV (29% of the mean size) in rev-vdW-DF2, 0.49 (43%) in r²SCAN+rVV10, 0.33 (29%) in optB88-vdW and 0.29 (25%) in RPBE. In rev-vdW-DF2, all of them were too strong. RPBE's error is mostly that of NH₃ and two alkanes, which it binds too weakly or not at all. In rev-vdW-DF2, 7 differences between them of over 0.2 eV (0.61 on average) were 25% off, and 100% had the right sign. So rev-vdW-DF2 missed our pass mark (0.2 eV and 25%, with differences under 50% off and 85% right in sign). Trends between faces are barely tested. No measured case had a halogen, a precursor or a large ligand, or was on Mo or a compound.", "A random 75 early fragments were searched again, about three times as hard and from another seed. In rev-vdW-DF2 that found a state over 0.1 eV lower (3% of a mean formation energy) in 6 of them, by at most 0.8 eV. The larger ones among them had had about 50 to 65 starts on PET-MAD, where later ones have 112."], "first_starts_that_became_something_else_on_PET-MAD": {"CHCCHCC*": 3, "cyclo[CCCCHCH]*": 3, "CCCHCC* + H*": 1}, "formation_energy_eV": {"reaction": "5 CH4(g) → CCHCHCC* + 9 H2(g)", "rev-vdW-DF2": 5.09, "r²SCAN+rVV10": 5.63, "optB88-vdW": 5.27, "RPBE": 6.82, "range": "1.73 eV, 30% of their mean size (0.54 eV without RPBE)", "signs": "agree"}, "in_rev-vdW-DF2": {"bonded": "C to 3 Ru (×2); C to 2 Ru; C to 1 Ru (×2)", "bonds_to_the_slab_Å": {"C1–Ru(s)": [1.97, 2.18, 2.22], "C2–Ru(s)": [2.08, 2.35], "C3–Ru(s)": [2.38], "C5–Ru(s)": [2.26], "C7–Ru(s)": [1.98, 2.02, 2.1]}, "own_bonds_Å": {"C1–C2": 1.36, "C2–C3": 1.42, "C3–H4": 1.1, "C3–C5": 1.42, "C5–H6": 1.09, "C5–C7": 1.43}, "bader_charge_e": -1.15, "bader_charges_e": {"C1": -0.4, "C2": -0.31, "C3": -0.03, "H4": 0.07, "C5": -0.05, "H6": 0.07, "C7": -0.5}, "work_function_eV": {"clean": 5.3, "with_it": 4.83}, "d_band_centre_of_the_bonded_atoms_when_clean_eV": -1.46, "largest_move_of_a_slab_atom_Å": 0.18, "wavenumbers_cm-1": "179 225 268 298 319 392 430 471 487 546 713 808 894 903 1099 1193 1335 1343 1533 3030 3044", "poses_and_their_eV_above_it_on_the_structures_mesh": [["C to 3 Ru (×2); C to 2 Ru; C to 1 Ru (×2)", 0.0], ["C to 3 Ru (×2); C to 2 Ru; C to 1 Ru (×2)", 0.03], ["C to 3 Ru (×3); C to 1 Ru (×2)", 0.26], ["C to 3 Ru (×3)", 0.35], ["C to 3 Ru (×2); C to 1 Ru (×2)", 0.44]], "structure_Å": "C1 0.00 0.00 1.46; C2 1.01 -0.86 1.71; C3 2.23 -1.15 2.39; H4 2.63 -0.37 3.06; C5 3.01 -2.33 2.27; H6 3.92 -2.37 2.88; C7 2.81 -3.34 1.27; Ru(s) 1.49 0.72 0.04; Ru(s) 0.11 -1.69 0.04; Ru(s) -1.22 0.72 0.09; Ru(s) 2.91 -1.57 0.15; Ru(s) 4.26 -4.06 0.07; Ru(s) 1.41 -4.06 0.07"}, "run_times": ["a search for a fragment's poses with the learned potential PET-MAD (71 atoms): 574 s on 16 vCPUs (AMD EPYC).", "relaxations with a learned potential, and not DFT (71 atoms): 17 s on one shared H100.", "rev-vdW-DF2 relaxation of a slab, 6 runs (64 to 71 atoms): 29 to 110 s each on 16 vCPUs (AMD EPYC).", "rev-vdW-DF2 single point on a slab, with a search for lower electronic states, 3 runs (64 to 71 atoms): 16 to 405 s each on 16 vCPUs (AMD EPYC).", "r²SCAN+rVV10 single point on a slab, with a search for lower electronic states, 2 runs (64 to 71 atoms): 130 to 209 s each on 16 vCPUs (AMD EPYC).", "optB88-vdW single point on a slab, with a search for lower electronic states, 2 runs (64 to 71 atoms): 32 to 69 s each on 16 vCPUs (AMD EPYC, Intel Xeon).", "RPBE single point on a slab, with a search for lower electronic states, 2 runs (64 to 71 atoms): 24 to 55 s each on 16 vCPUs (AMD EPYC).", "rev-vdW-DF2 force constants of an adsorbate by finite differences in the DFT code, 2 runs (71 atoms): 240 to 461 s each on 16 vCPUs (AMD EPYC)."]}